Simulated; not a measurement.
{"material": "amorphous As₄₁Ga₁₄Te₄₅", "family": "chalcogenide glasses", "design": {"Ge": 0, "As": 41, "Sb": 0, "Si": 0, "Ga": 14, "chalcogens": {"Te": 100}}, "nominal_atomic_percent": {"As": 41, "Ga": 14, "Te": 45.0}, "method": "A learned potential (a NEP fitted to r²SCAN-D3) cooled 16 melts of about 400 atoms from 1400 K at 0.5 K/ps in LAMMPS. The melts were cooled under 0.1 GPa, which was then released. The densities and neighbours are the potential's, at 300 K, over the 16 that stayed amorphous. The mean coordination counts an atom's neighbours, which lie within 1.18 times the sum of the covalent radii. The neighbours are counted in the same way. The rest are means over small cells, which the potential quenched faster. r²SCAN-D3 in the DFT code relaxed the atoms without spin, in a cell whose volume the potential had set, and HSE06 was run on the result. A gap lies between a cell's highest filled and lowest empty levels at Γ. The gap without tail states leaves about four orbitals per hundred atoms out of each band. The formation energy is from the elements' crystals, with no correction. The quench is many orders of magnitude faster than any real melt's, and the glass has no hydrogen or pores, so a deposited film may be denser or lighter. This composition may crystallise or unmix when it is really melted. In tests r²SCAN-D3 lowered the potential's resting cells by 20 to 75 meV/atom, so the potential's structures are approximate.", "check_against_measurements": {"summary": "This method's density was compared with 44 bulk chalcogenide glasses. It was 5% low on average and 12% low at worst, and a change between any two was off by 4.4% (root mean square). Between like glasses of one series it did no better than keeping the volume of an atom constant. The error follows the composition, for a reason that is unchecked. Ge–As–Se glasses with at most 25% Ge and at least 60% Se were 6 to 10% too light and GeS₂ 12%, while selenides with 33 to 40% Ge were within 2%, glasses with Ga within about 3%, and tellurides 0 to 5% too light. The number density is the same quantity over the known mean mass, so it has the same errors. No deposited film was compared, and nor was any gap, formation energy or coordination number.", "properties": {"density": {"bar": "met", "least_change_taken_as_resolved": "13%"}, "number density": {"bar": "met", "least_change_taken_as_resolved": "13%"}}}, "density_g_per_cm3": {"mean": 5.136, "standard_error": 0.009}, "atoms_per_nm3": {"mean": 31.592, "standard_error": 0.053}, "mean_coordination": {"mean": 2.808, "standard_error": 0.003}, "formation_energy_ev_per_atom": {"mean": -0.014, "standard_error": 0.005}, "r2scan_gap_ev": {"mean": 0.449, "standard_error": 0.116}, "r2scan_gap_without_tail_states_ev": {"mean": 1.112, "standard_error": 0.058}, "hse06_gap_ev": {"mean": 0.672, "standard_error": 0.156}, "hse06_gap_without_tail_states_ev": {"mean": 1.459, "standard_error": 0.066}, "each_glass_density_g_per_cm3": [5.141, 5.072, 5.151, 5.151, 5.173, 5.099, 5.13, 5.123, 5.135, 5.087, 5.164, 5.174, 5.08, 5.175, 5.154, 5.163], "neighbours": {"As": {"As": {"number": 1.915, "distance_angstrom": 2.506}, "Ga": {"number": 0.16, "distance_angstrom": 2.508}, "Te": {"number": 0.976, "distance_angstrom": 2.675}}, "Ga": {"As": {"number": 0.469, "distance_angstrom": 2.508}, "Ga": {"number": 0.002, "distance_angstrom": 2.55}, "Te": {"number": 3.53, "distance_angstrom": 2.647}}, "Te": {"As": {"number": 0.889, "distance_angstrom": 2.675}, "Ga": {"number": 1.098, "distance_angstrom": 2.647}, "Te": {"number": 0.228, "distance_angstrom": 2.888}}}, "small_cells": {"asked": 6, "relaxed": 6, "with_hse06": 6, "whose_relaxation_ended_early": 0, "with_crystalline_order": 0}, "run_times": ["a learned potential's quench at 0.5 K/ps in LAMMPS, 4 melts to a run, 4 runs (400 atoms): 4,960 to 5,501 s each on 4 vCPUs (Intel Xeon).", "a learned potential's quench of 6 small cells in LAMMPS (80 atoms): 190 s on 4 vCPUs (Intel Xeon).", "r²SCAN-D3 relaxation, 6 runs (80 atoms): 113 to 676 s each on 16 vCPUs (AMD EPYC, Intel Xeon).", "r²SCAN-D3 single point, 6 runs (80 atoms): 9 to 34 s each on 16 vCPUs (AMD EPYC, Intel Xeon).", "HSE06 single point, 6 runs (80 atoms): 31 to 62 s each on 16 vCPUs (AMD EPYC, Intel Xeon)."]}